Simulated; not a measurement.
{"material": "monolayer Bi₂Te₃ on TiN(100)", "family": "contacts to monolayer semiconductors", "design": {"channel": "Bi2Te3", "contact": "TiN", "face": null}, "system": "monolayer Bi₂Te₃ on TiN(100)", "channel": "Bi₂Te₃", "contact": "TiN", "contact_structure": "rock salt", "contact_face": "(100)", "method": "One unstrained sheet on a slab of the contact, relaxed in r²SCAN+rVV10 by our DFT code, with 0.1 eV of Gaussian smearing, from a structure that the learned potential PET-MAD had chosen and relaxed. The Fermi level and the electrostatic potential are from r²SCAN+rVV10 single points in our DFT code. The work of separation is from r²SCAN+rVV10 single points on the whole and its two parts, in our DFT code. The free sheet's HSE06 band edges, from our DFT code, with spin–orbit shifts from HSE06 runs with and without the coupling in our DFT code, are placed by the electrostatic potential at the sheet's innermost atoms. The values are the cells' weighted mean. The check against measurements used spin–orbit shifts from r²SCAN+rVV10 in VASP, and wasn't repeated with the shifts that are used here.", "check_against_measurements": {"summary": "Against published spectra of 18 monolayers on clean conductors (such as those of Bruix et al.), hole barriers were 0.20 eV off (root mean square, and 0.64 at worst), and the change from one channel to another 0.13 eV off, while three monolayer transistors' electron barriers (Xing et al. and Liu et al.) were 0.16 to 0.63 eV under the calculated ones. The change from one contact to another is much less sure: in those spectra it was 0.23 eV off, no better than predicting no change (0.20), and in devices, mostly of thicker flakes that were calculated as one sheet, it was 0.34 eV off against 0.42, a gain that rests on one laboratory's series, with only 5 of 14 large calculated changes measured at half their size or more. One more measured contact gave no result, as its relaxation didn't settle. A later comparison, with one spectrum each of MoSSe, WSSe, PtTe₂, phosphorene, arsenene and PbI₂ (such as that of Sakano et al.), was worse: their hole barriers were 0.38 eV off (0.73 for phosphorene), and a change of channel 0.41 eV, against 0.73 for predicting none. Beyond those, only the dichalcogenides of Mo and W, PtSe₂, InSe and GaSe were compared. The other properties, the metallic compounds and most of the other contacts weren't.", "properties": {"electron barrier": {"bar": "missed, with an error of 0.23 eV in a change of contact in spectra, against 0.20 for predicting no change, though it met the bar in devices and, over all the spectra, for a change of channel", "least_change_taken_as_resolved": "0.45 eV"}, "hole barrier": {"bar": "missed, with an error of 0.23 eV in a change of contact in spectra, against 0.20 for predicting no change, though it met the bar in devices and, over all the spectra, for a change of channel", "least_change_taken_as_resolved": "0.45 eV"}}, "failed": {"a barrier's change between two contacts, against spectra": "an error in a change of 0.23 eV, against a bar of 0.40 and 0.20 for predicting no change, though it beat that against devices"}}, "limits": "This is an ideal, clean and static contact to an undoped sheet, unlike a metal that is evaporated straight onto one. The free sheet's edges are moved rigidly, which leaves out the contact's screening of the gap and the mixing of their states. Barriers read from transistors can be far lower. Only pure Fe, Co and Ni have spin, and no charge density wave is looked for, though a contact's free top layer can relax into one. The sheet can shift one thin slab's work function by up to about 0.3 eV.", "caution": "Some of these results are doubtful; see the notes after them.", "definitions": "The electron barrier is the sheet's conduction edge less the Fermi level, and the hole barrier the Fermi level less its valence edge. The spacing is between the two facing planes of atoms. The work of separation parts the two without letting either relax.", "free_sheet": {"structure": "quintuple layer", "lattice_A": [4.372, 4.372], "ionisation_energy_eV": 5.577, "electron_affinity_eV": 5.139}, "values": {"electron_barrier_eV": -1.112, "hole_barrier_eV": 1.55, "work_function_of_slab_underside_eV": 2.877, "vacuum_level_change_on_adding_sheet_eV": 1.197, "rigid_work_of_separation_J_per_m2": 0.64, "spacing_between_outer_planes_A": 3.078}, "cells": [{"contact_thickness": "5 planes", "contact_strains": [0.0349, -0.0042], "area_A2": 82.77, "weight": 0.5, "values": {"electron_barrier_eV": -1.113, "hole_barrier_eV": 1.551, "work_function_of_slab_underside_eV": 2.876, "vacuum_level_change_on_adding_sheet_eV": 1.2, "rigid_work_of_separation_J_per_m2": 0.645, "spacing_between_outer_planes_A": 3.067}, "largest_force_eV_per_A": 0.027, "structure_from_learned_potential": {"cell_A": [[4.372, 0.0, 0.0], [-2.186, 18.932, 0.0], [0.0, 0.0, 33.212]], "symbols": ["Bi", "Bi", "Te", "Te", "Te", "Bi", "Bi", "Te", "Te", "Te", "Bi", "Bi", "Te", "Te", "Te", "Bi", "Bi", "Te", "Te", "Te", "Bi", "Bi", "Te", "Te", "Te", "Ti", "Ti", "Ti", "Ti", "Ti", "Ti", "Ti", "Ti", "Ti", "N", "N", "N", "N", "N", "N", "N", "N", "N", "Ti", "Ti", "Ti", "Ti", "Ti", "Ti", "Ti", "Ti", "Ti", "N", "N", "N", "N", "N", "N", "N", "N", "N", "Ti", "Ti", "Ti", "Ti", "Ti", "Ti", "Ti", "Ti", "Ti", "N", "N", "N", "N", "N", "N", "N", "N", "N", "Ti", "Ti", "Ti", "Ti", "Ti", "Ti", "Ti", "Ti", "Ti", "N", "N", "N", "N", "N", "N", "N", "N", "N", "Ti", "Ti", "Ti", "Ti", "Ti", "Ti", "Ti", "Ti", "Ti", "N", "N", "N", "N", "N", "N", "N", "N", "N"], "positions_A": [[4.372, 0.43, 24.448], [4.371, 2.978, 20.378], [6.552, 1.729, 22.39], [4.372, 0.445, 18.507], [4.366, 2.95, 26.16], [6.557, 4.24, 24.468], [6.557, 6.759, 20.291], [8.739, 5.506, 22.3], [6.55, 4.217, 18.631], [6.56, 6.768, 26.212], [4.379, 8.018, 24.482], [4.377, 10.485, 20.324], [6.56, 9.26, 22.374], [4.366, 8.031, 18.506], [4.376, 10.59, 26.12], [6.566, 11.824, 24.394], [6.57, 14.358, 20.228], [8.75, 13.104, 22.213], [6.559, 11.66, 18.558], [6.562, 14.342, 26.13], [4.378, 15.598, 24.415], [4.377, 18.155, 20.277], [6.562, 16.829, 22.255], [4.378, 15.746, 18.509], [4.368, 18.092, 26.162], [2.187, 2.102, 15.375], [0.0, 0.004, 15.438], [2.186, 6.31, 15.372], [0.001, 4.208, 15.367], [2.186, 10.525, 15.408], [0.0, 8.41, 15.437], [2.185, 14.727, 15.366], [0.0, 12.617, 15.37], [-0.001, 16.819, 15.408], [0.002, 18.931, 15.501], [2.188, 16.825, 15.501], [2.188, 4.208, 15.442], [0.001, 2.122, 15.483], [2.188, 8.416, 15.502], [0.002, 6.295, 15.488], [2.186, 12.641, 15.456], [0.002, 10.523, 15.502], [0.0, 14.705, 15.456], [0.0, 2.104, 13.367], [2.186, 0.0, 13.367], [0.0, 6.31, 13.367], [2.186, 4.207, 13.367], [0.0, 10.518, 13.367], [2.186, 8.414, 13.367], [0.0, 14.725, 13.367], [2.186, 12.621, 13.367], [2.186, 16.828, 13.367], [0.0, 0.0, 13.381], [0.0, 16.828, 13.381], [0.0, 4.207, 13.381], [2.186, 2.104, 13.381], [0.0, 8.414, 13.381], [2.186, 6.31, 13.381], [0.0, 12.621, 13.381], [2.186, 10.518, 13.381], [2.186, 14.725, 13.381], [2.186, 2.104, 11.264], [0.0, 0.0, 11.264], [2.186, 6.31, 11.264], [0.0, 4.207, 11.264], [2.186, 10.518, 11.264], [0.0, 8.414, 11.264], [2.186, 14.725, 11.264], [0.0, 12.621, 11.264], [0.0, 16.828, 11.264], [2.186, 0.0, 11.259], [2.186, 16.828, 11.259], [2.186, 4.207, 11.259], [0.0, 2.104, 11.259], [2.186, 8.414, 11.259], [0.0, 6.31, 11.259], [2.186, 12.621, 11.259], [0.0, 10.518, 11.259], [0.0, 14.725, 11.259], [0.0, 2.104, 9.16], [0.0, 18.932, 9.16], [0.0, 6.31, 9.16], [2.186, 4.207, 9.16], [0.0, 10.518, 9.16], [2.186, 8.414, 9.16], [0.0, 14.725, 9.16], [2.186, 12.621, 9.16], [2.186, 16.828, 9.16], [-2.186, 18.932, 9.148], [0.0, 16.828, 9.148], [0.0, 4.207, 9.148], [2.186, 2.104, 9.148], [0.0, 8.414, 9.148], [2.186, 6.31, 9.148], [0.0, 12.621, 9.148], [2.186, 10.518, 9.148], [2.186, 14.725, 9.148], [2.186, 2.104, 7.17], [0.0, 0.0, 7.17], [2.186, 6.31, 7.17], [0.0, 4.207, 7.17], [2.186, 10.518, 7.17], [0.0, 8.414, 7.17], [2.186, 14.725, 7.17], [0.0, 12.621, 7.17], [0.0, 16.828, 7.17], [2.186, 0.0, 7.0], [2.186, 16.828, 7.0], [2.186, 4.207, 7.0], [0.0, 2.104, 7.0], [2.186, 8.414, 7.0], [0.0, 6.31, 7.0], [2.186, 12.621, 7.0], [0.0, 10.518, 7.0], [0.0, 14.725, 7.0]]}, "structure_after_dft": {"cell_A": [[4.372, 0.0, 0.0], [-2.186, 18.932, 0.0], [0.0, 0.0, 33.212]], "symbols": ["Bi", "Bi", "Te", "Te", "Te", "Bi", "Bi", "Te", "Te", "Te", "Bi", "Bi", "Te", "Te", "Te", "Bi", "Bi", "Te", "Te", "Te", "Bi", "Bi", "Te", "Te", "Te", "Ti", "Ti", "Ti", "Ti", "Ti", "Ti", "Ti", "Ti", "Ti", "N", "N", "N", "N", "N", "N", "N", "N", "N", "Ti", "Ti", "Ti", "Ti", "Ti", "Ti", "Ti", "Ti", "Ti", "N", "N", "N", "N", "N", "N", "N", "N", "N", "Ti", "Ti", "Ti", "Ti", "Ti", "Ti", "Ti", "Ti", "Ti", "N", "N", "N", "N", "N", "N", "N", "N", "N", "Ti", "Ti", "Ti", "Ti", "Ti", "Ti", "Ti", "Ti", "Ti", "N", "N", "N", "N", "N", "N", "N", "N", "N", "Ti", "Ti", "Ti", "Ti", "Ti", "Ti", "Ti", "Ti", "Ti", "N", "N", "N", "N", "N", "N", "N", "N", "N"], "positions_A": [[4.372, 0.433, 24.34], [4.371, 2.989, 20.322], [6.558, 1.713, 22.303], [4.371, 0.438, 18.502], [4.371, 2.964, 26.025], [6.557, 4.231, 24.336], [6.556, 6.761, 20.238], [8.743, 5.507, 22.237], [6.557, 4.218, 18.562], [6.557, 6.756, 26.051], [4.372, 8.024, 24.356], [4.371, 10.52, 20.269], [6.557, 9.259, 22.293], [4.371, 8.045, 18.5], [4.372, 10.577, 25.998], [6.558, 11.813, 24.29], [6.556, 14.364, 20.22], [8.743, 13.102, 22.187], [6.557, 11.691, 18.503], [6.558, 14.328, 26.015], [4.372, 15.592, 24.323], [4.371, 18.128, 20.231], [6.557, 16.83, 22.224], [4.371, 15.696, 18.477], [4.372, 18.096, 26.034], [2.186, 2.102, 15.383], [0.0, 0.005, 15.435], [2.186, 6.311, 15.384], [0.0, 4.207, 15.383], [2.186, 10.528, 15.418], [-0.0, 8.411, 15.433], [2.186, 14.729, 15.378], [0.0, 12.615, 15.378], [-0.0, 16.821, 15.415], [0.0, 18.932, 15.499], [2.186, 16.82, 15.5], [2.186, 4.207, 15.446], [-0.0, 2.123, 15.49], [2.186, 8.411, 15.498], [0.0, 6.292, 15.494], [2.186, 12.642, 15.46], [-0.0, 10.526, 15.501], [0.0, 14.703, 15.463], [0.0, 2.104, 13.38], [2.186, 0.0, 13.38], [0.0, 6.31, 13.38], [2.186, 4.207, 13.38], [0.0, 10.518, 13.38], [2.186, 8.414, 13.38], [0.0, 14.725, 13.38], [2.186, 12.621, 13.38], [2.186, 16.828, 13.38], [0.0, 0.0, 13.389], [0.0, 16.828, 13.389], [0.0, 4.207, 13.389], [2.186, 2.104, 13.389], [0.0, 8.414, 13.389], [2.186, 6.31, 13.389], [0.0, 12.621, 13.389], [2.186, 10.518, 13.389], [2.186, 14.725, 13.389], [2.186, 2.104, 11.273], [0.0, 0.0, 11.273], [2.186, 6.31, 11.273], [0.0, 4.207, 11.273], [2.186, 10.518, 11.273], [0.0, 8.414, 11.273], [2.186, 14.725, 11.273], [0.0, 12.621, 11.273], [0.0, 16.828, 11.273], [2.186, 0.0, 11.279], [2.186, 16.828, 11.279], [2.186, 4.207, 11.279], [0.0, 2.104, 11.279], [2.186, 8.414, 11.279], [0.0, 6.31, 11.279], [2.186, 12.621, 11.279], [0.0, 10.518, 11.279], [0.0, 14.725, 11.279], [0.0, 2.104, 9.184], [0.0, 18.932, 9.184], [0.0, 6.31, 9.184], [2.186, 4.207, 9.184], [0.0, 10.518, 9.184], [2.186, 8.414, 9.184], [0.0, 14.725, 9.184], [2.186, 12.621, 9.184], [2.186, 16.828, 9.184], [-2.186, 18.932, 9.173], [0.0, 16.828, 9.173], [0.0, 4.207, 9.173], [2.186, 2.104, 9.173], [0.0, 8.414, 9.173], [2.186, 6.31, 9.173], [0.0, 12.621, 9.173], [2.186, 10.518, 9.173], [2.186, 14.725, 9.173], [2.186, 2.104, 7.19], [0.0, 0.0, 7.19], [2.186, 6.31, 7.19], [0.0, 4.207, 7.19], [2.186, 10.518, 7.19], [0.0, 8.414, 7.19], [2.186, 14.725, 7.19], [0.0, 12.621, 7.19], [0.0, 16.828, 7.19], [2.186, 0.0, 7.03], [2.186, 16.828, 7.03], [2.186, 4.207, 7.03], [0.0, 2.104, 7.03], [2.186, 8.414, 7.03], [0.0, 6.31, 7.03], [2.186, 12.621, 7.03], [0.0, 10.518, 7.03], [0.0, 14.725, 7.03]]}}, {"contact_thickness": "6 planes", "contact_strains": [0.0349, -0.0042], "area_A2": 82.77, "weight": 0.5, "values": {"electron_barrier_eV": -1.111, "hole_barrier_eV": 1.549, "work_function_of_slab_underside_eV": 2.878, "vacuum_level_change_on_adding_sheet_eV": 1.194, "rigid_work_of_separation_J_per_m2": 0.635, "spacing_between_outer_planes_A": 3.089}, "largest_force_eV_per_A": 0.027, "structure_from_learned_potential": {"cell_A": [[4.372, 0.0, 0.0], [-2.186, 18.932, 0.0], [0.0, 0.0, 35.325]], "symbols": ["Bi", "Bi", "Te", "Te", "Te", "Bi", "Bi", "Te", "Te", "Te", "Bi", "Bi", "Te", "Te", "Te", "Bi", "Bi", "Te", "Te", "Te", "Bi", "Bi", "Te", "Te", "Te", "Ti", "Ti", "Ti", "Ti", "Ti", "Ti", "Ti", "Ti", "Ti", "N", "N", "N", "N", "N", "N", "N", "N", "N", "Ti", "Ti", "Ti", "Ti", "Ti", "Ti", "Ti", "Ti", "Ti", "N", "N", "N", "N", "N", "N", "N", "N", "N", "Ti", "Ti", "Ti", "Ti", "Ti", "Ti", "Ti", "Ti", "Ti", "N", "N", "N", "N", "N", "N", "N", "N", "N", "Ti", "Ti", "Ti", "Ti", "Ti", "Ti", "Ti", "Ti", "Ti", "N", "N", "N", "N", "N", "N", "N", "N", "N", "Ti", "Ti", "Ti", "Ti", "Ti", "Ti", "Ti", "Ti", "Ti", "N", "N", "N", "N", "N", "N", "N", "N", "N", "Ti", "Ti", "Ti", "Ti", "Ti", "Ti", "Ti", "Ti", "Ti", "N", "N", "N", "N", "N", "N", "N", "N", "N"], "positions_A": [[2.197, 18.527, 26.602], [2.196, 21.0, 22.444], [4.379, 19.767, 24.486], [2.191, 18.548, 20.625], [2.194, 21.097, 28.238], [4.384, 22.329, 26.509], [4.384, 24.868, 22.356], [6.565, 23.614, 24.342], [4.377, 22.18, 20.68], [4.38, 24.841, 28.254], [2.198, 26.103, 26.544], [2.197, 28.655, 22.406], [4.38, 27.335, 24.388], [2.193, 26.246, 20.636], [2.196, 28.602, 28.289], [4.386, 29.867, 26.574], [4.385, 32.412, 22.497], [6.567, 31.165, 24.51], [4.38, 29.875, 20.634], [4.379, 32.396, 28.268], [2.196, 33.68, 26.57], [2.196, 36.201, 22.405], [4.378, 34.948, 24.412], [2.193, 33.651, 20.751], [2.193, 36.204, 28.325], [2.187, 2.112, 17.524], [0.001, -0.004, 17.553], [2.186, 6.313, 17.485], [0.001, 4.204, 17.488], [2.187, 10.522, 17.555], [0.0, 8.404, 17.524], [2.187, 14.725, 17.485], [0.001, 12.62, 17.492], [0.0, 16.827, 17.489], [0.003, 18.934, 17.62], [2.188, 16.813, 17.608], [2.187, 4.228, 17.576], [0.002, 2.109, 17.622], [2.188, 8.411, 17.621], [0.002, 6.291, 17.578], [2.188, 12.64, 17.606], [0.003, 10.517, 17.621], [0.001, 14.726, 17.562], [0.0, 2.104, 15.483], [2.186, 0.0, 15.483], [0.0, 6.31, 15.483], [2.186, 4.207, 15.483], [0.0, 10.518, 15.483], [2.186, 8.414, 15.483], [0.0, 14.725, 15.483], [2.186, 12.621, 15.483], [2.186, 16.828, 15.483], [0.0, 0.0, 15.505], [0.0, 16.828, 15.505], [0.0, 4.207, 15.505], [2.186, 2.104, 15.505], [0.0, 8.414, 15.505], [2.186, 6.31, 15.505], [0.0, 12.621, 15.505], [2.186, 10.518, 15.505], [2.186, 14.725, 15.505], [2.186, 2.104, 13.407], [0.0, 0.0, 13.407], [2.186, 6.31, 13.407], [0.0, 4.207, 13.407], [2.186, 10.518, 13.407], [0.0, 8.414, 13.407], [2.186, 14.725, 13.407], [0.0, 12.621, 13.407], [0.0, 16.828, 13.407], [2.186, 0.0, 13.356], [2.186, 16.828, 13.356], [2.186, 4.207, 13.356], [0.0, 2.104, 13.356], [2.186, 8.414, 13.356], [0.0, 6.31, 13.356], [2.186, 12.621, 13.356], [0.0, 10.518, 13.356], [0.0, 14.725, 13.356], [0.0, 2.104, 11.24], [0.0, 18.932, 11.24], [0.0, 6.31, 11.24], [2.186, 4.207, 11.24], [0.0, 10.518, 11.24], [2.186, 8.414, 11.24], [0.0, 14.725, 11.24], [2.186, 12.621, 11.24], [2.186, 16.828, 11.24], [-2.186, 18.932, 11.283], [0.0, 16.828, 11.283], [0.0, 4.207, 11.283], [2.186, 2.104, 11.283], [0.0, 8.414, 11.283], [2.186, 6.31, 11.283], [0.0, 12.621, 11.283], [2.186, 10.518, 11.283], [2.186, 14.725, 11.283], [2.186, 2.104, 9.164], [0.0, 0.0, 9.164], [2.186, 6.31, 9.164], [0.0, 4.207, 9.164], [2.186, 10.518, 9.164], [0.0, 8.414, 9.164], [2.186, 14.725, 9.164], [0.0, 12.621, 9.164], [0.0, 16.828, 9.164], [2.186, 0.0, 9.145], [2.186, 16.828, 9.145], [2.186, 4.207, 9.145], [0.0, 2.104, 9.145], [2.186, 8.414, 9.145], [0.0, 6.31, 9.145], [2.186, 12.621, 9.145], [0.0, 10.518, 9.145], [0.0, 14.725, 9.145], [0.0, 2.104, 7.172], [2.186, 0.0, 7.172], [0.0, 6.31, 7.172], [2.186, 4.207, 7.172], [0.0, 10.518, 7.172], [2.186, 8.414, 7.172], [0.0, 14.725, 7.172], [2.186, 12.621, 7.172], [2.186, 16.828, 7.172], [0.0, 0.0, 7.0], [0.0, 16.828, 7.0], [0.0, 4.207, 7.0], [2.186, 2.104, 7.0], [0.0, 8.414, 7.0], [2.186, 6.31, 7.0], [0.0, 12.621, 7.0], [2.186, 10.518, 7.0], [2.186, 14.725, 7.0]]}, "structure_after_dft": {"cell_A": [[4.372, 0.0, 0.0], [-2.186, 18.932, 0.0], [0.0, 0.0, 35.325]], "symbols": ["Bi", "Bi", "Te", "Te", "Te", "Bi", "Bi", "Te", "Te", "Te", "Bi", "Bi", "Te", "Te", "Te", "Bi", "Bi", "Te", "Te", "Te", "Bi", "Bi", "Te", "Te", "Te", "Ti", "Ti", "Ti", "Ti", "Ti", "Ti", "Ti", "Ti", "Ti", "N", "N", "N", "N", "N", "N", "N", "N", "N", "Ti", "Ti", "Ti", "Ti", "Ti", "Ti", "Ti", "Ti", "Ti", "N", "N", "N", "N", "N", "N", "N", "N", "N", "Ti", "Ti", "Ti", "Ti", "Ti", "Ti", "Ti", "Ti", "Ti", "N", "N", "N", "N", "N", "N", "N", "N", "N", "Ti", "Ti", "Ti", "Ti", "Ti", "Ti", "Ti", "Ti", "Ti", "N", "N", "N", "N", "N", "N", "N", "N", "N", "Ti", "Ti", "Ti", "Ti", "Ti", "Ti", "Ti", "Ti", "Ti", "N", "N", "N", "N", "N", "N", "N", "N", "N", "Ti", "Ti", "Ti", "Ti", "Ti", "Ti", "Ti", "Ti", "Ti", "N", "N", "N", "N", "N", "N", "N", "N", "N"], "positions_A": [[2.194, 18.532, 26.47], [2.192, 21.027, 22.377], [4.379, 19.768, 24.4], [2.192, 18.55, 20.608], [2.194, 21.085, 28.112], [4.38, 22.321, 26.403], [4.378, 24.872, 22.329], [6.565, 23.608, 24.297], [4.379, 22.202, 20.613], [4.38, 24.838, 28.126], [2.194, 26.1, 26.435], [2.192, 28.639, 22.342], [4.379, 27.341, 24.334], [2.192, 26.205, 20.589], [2.195, 28.601, 28.15], [4.381, 29.869, 26.458], [4.38, 32.426, 22.437], [6.567, 31.151, 24.419], [4.378, 29.881, 20.612], [4.38, 32.403, 28.143], [2.194, 33.67, 26.454], [2.193, 36.199, 22.349], [4.379, 34.946, 24.35], [2.195, 33.651, 20.678], [2.194, 36.199, 28.165], [2.186, 2.114, 17.504], [-0.0, -0.002, 17.518], [2.186, 6.312, 17.466], [0.0, 4.204, 17.466], [2.186, 10.523, 17.519], [-0.0, 8.407, 17.502], [2.186, 14.724, 17.47], [0.0, 12.622, 17.472], [-0.0, 16.826, 17.472], [0.0, 18.93, 17.588], [2.186, 16.811, 17.584], [2.186, 4.228, 17.553], [0.0, 2.109, 17.591], [2.186, 8.408, 17.59], [-0.0, 6.289, 17.555], [2.186, 12.638, 17.582], [0.0, 10.517, 17.588], [-0.0, 14.725, 17.54], [0.0, 2.104, 15.463], [2.186, 0.0, 15.463], [0.0, 6.31, 15.463], [2.186, 4.207, 15.463], [0.0, 10.518, 15.463], [2.186, 8.414, 15.463], [0.0, 14.725, 15.463], [2.186, 12.621, 15.463], [2.186, 16.828, 15.463], [0.0, 0.0, 15.499], [0.0, 16.828, 15.499], [0.0, 4.207, 15.499], [2.186, 2.104, 15.499], [0.0, 8.414, 15.499], [2.186, 6.31, 15.499], [0.0, 12.621, 15.499], [2.186, 10.518, 15.499], [2.186, 14.725, 15.499], [2.186, 2.104, 13.395], [0.0, 0.0, 13.395], [2.186, 6.31, 13.395], [0.0, 4.207, 13.395], [2.186, 10.518, 13.395], [0.0, 8.414, 13.395], [2.186, 14.725, 13.395], [0.0, 12.621, 13.395], [0.0, 16.828, 13.395], [2.186, 0.0, 13.358], [2.186, 16.828, 13.358], [2.186, 4.207, 13.358], [0.0, 2.104, 13.358], [2.186, 8.414, 13.358], [0.0, 6.31, 13.358], [2.186, 12.621, 13.358], [0.0, 10.518, 13.358], [0.0, 14.725, 13.358], [0.0, 2.104, 11.26], [0.0, 18.932, 11.26], [0.0, 6.31, 11.26], [2.186, 4.207, 11.26], [0.0, 10.518, 11.26], [2.186, 8.414, 11.26], [0.0, 14.725, 11.26], [2.186, 12.621, 11.26], [2.186, 16.828, 11.26], [-2.186, 18.932, 11.302], [0.0, 16.828, 11.302], [0.0, 4.207, 11.302], [2.186, 2.104, 11.302], [0.0, 8.414, 11.302], [2.186, 6.31, 11.302], [0.0, 12.621, 11.302], [2.186, 10.518, 11.302], [2.186, 14.725, 11.302], [2.186, 2.104, 9.205], [0.0, 0.0, 9.205], [2.186, 6.31, 9.205], [0.0, 4.207, 9.205], [2.186, 10.518, 9.205], [0.0, 8.414, 9.205], [2.186, 14.725, 9.205], [0.0, 12.621, 9.205], [0.0, 16.828, 9.205], [2.186, 0.0, 9.166], [2.186, 16.828, 9.166], [2.186, 4.207, 9.166], [0.0, 2.104, 9.166], [2.186, 8.414, 9.166], [0.0, 6.31, 9.166], [2.186, 12.621, 9.166], [0.0, 10.518, 9.166], [0.0, 14.725, 9.166], [0.0, 2.104, 7.203], [2.186, 0.0, 7.203], [0.0, 6.31, 7.203], [2.186, 4.207, 7.203], [0.0, 10.518, 7.203], [2.186, 8.414, 7.203], [0.0, 14.725, 7.203], [2.186, 12.621, 7.203], [2.186, 16.828, 7.203], [0.0, 0.0, 7.041], [0.0, 16.828, 7.041], [0.0, 4.207, 7.041], [2.186, 2.104, 7.041], [0.0, 8.414, 7.041], [2.186, 6.31, 7.041], [0.0, 12.621, 7.041], [2.186, 10.518, 7.041], [2.186, 14.725, 7.041]]}}], "notes_on_the_results": {"notes": ["in the slab's own method the sheet's conduction edge lies at −0.32 eV from the Fermi level, so with 0.1 eV of smearing electrons enter that band and hold the Fermi level there; the electron barrier uses HSE06's edge with its spin–orbit shift, which lies at −0.79 eV from that one", "a negative electron barrier means that there is none, and its size is overstated, by up to 0.79 eV, since in the slab's own method, which has no spin–orbit coupling, that band begins to fill so much later", "some of the sheet's atoms lie about a bond's length from the contact's, so mixed states may lie in its gap"]}, "run_times": ["starting structure from the learned potential PET-MAD, 2 runs (115 to 133 atoms): 83 to 92 s each on 16 vCPUs (AMD EPYC).", "r²SCAN+rVV10 relaxation in our DFT code, 2 runs (115 to 133 atoms): 372 to 645 s each on 60 vCPUs (AMD EPYC).", "r²SCAN+rVV10 single point in our DFT code, 2 runs (115 to 133 atoms): 192 to 252 s each on 60 vCPUs (AMD EPYC).", "r²SCAN+rVV10 single points on the whole and its two parts in our DFT code, 2 runs (115 to 133 atoms): 296 to 1,098 s each on 60 vCPUs (AMD EPYC).", "HSE06 run on the free sheet of Bi₂Te₃ for its spin–orbit shifts, without the coupling, started from r²SCAN, in our DFT code (5 atoms): 61 s on 16 vCPUs (Intel Xeon).", "HSE06 run on the free sheet of Bi₂Te₃ for its spin–orbit shifts, with the coupling, started from r²SCAN, in our DFT code (5 atoms): 1,877 s on 16 vCPUs (Intel Xeon)."]}